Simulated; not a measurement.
{"formula": "Ce2InS5", "space_group": "Pbam", "property": "magnetic ground state among collinear orders", "method": {"name": "r²SCAN", "program": "dft", "known_error": "On compounds of Ce, Yb and the actinides in our tests, it told rightly whether a magnet has a net moment or is an antiferromagnet in 29 of 41, and gave moments to 30 of 43 that have no magnetic order. Its competing phases and elements may have used any of our builds. Put on one zero, their energies agreed within 0.13 meV per atom in nine of ten, but about one magnetic run in fifty ended in another state."}, "notes": ["The moments are spins alone, and a site's is that within a sphere whose radius is about 0.4 of its atom's shortest bond.", "A label such as S1 counts that element's sites, in the structure's order.", "r²SCAN leaves the 4f electron of trivalent Ce at the Fermi level, which can make an insulator a metal. A partly filled 4f shell has several states in r²SCAN, and a calculation can end in one that is up to 0.1 eV per atom above the lowest.", "r²SCAN can give a metal moments that are too large, or that the real one lacks, and can choose the wrong order.", "The moment on Ce is the spin alone, without the orbital moment, which opposes the spin and is usually larger."], "caution": "Some of these results are doubtful; see the notes after them.", "structure": {"cell": {"a": 7.701, "b": 11.579, "c": 3.919}, "sites": [["Ce", "4g", 0.0288, 0.3243, 0], ["In", "2b", 0, 0, 0.5], ["S", "2d", 0, 0.5, 0.5], ["S", "4g", 0.1707, 0.0943, 0], ["S", "4h", 0.18, 0.8029, 0.5]], "relaxed_in": "r²SCAN", "starting_structure": "a calculated one from the Alexandria database"}, "values": {"magnetic_order": "antiferromagnetic", "kind_of_order_is_decided_in_this_method": false, "net_moment_μB_per_formula_unit": 0.0, "site_moments_μB": {"Ce": [0.57, -0.57], "S1": [0.05, -0.05]}, "list_of_orders": [{"order": "the ground state's order (spins opposed in none of the Ce–Ce pairs at 4.09 Å, all at 4.22 Å, none at 5.67 Å and all at 5.76 Å)", "energy_meV_per_magnetic_atom": -0.2}, {"order": "spins opposed in none of the Ce–Ce pairs at 4.09 Å, half at 4.22 Å, none at 5.67 Å and half at 5.76 Å", "energy_meV_per_magnetic_atom": 0.0}, {"order": "parallel spins", "energy_meV_per_magnetic_atom": 0}, {"order": "spins opposed in all of the Ce–Ce pairs at 4.09 Å, all at 4.22 Å, all at 5.67 Å and all at 5.76 Å", "energy_meV_per_magnetic_atom": 0.1}]}, "ground_state": {"method": "r²SCAN", "program": "dft", "energy_above_hull_meV_per_atom": 32}, "notes_on_the_results": {"notes": ["By their coarse meshes of k-points, the list's energies can be several meV off.", "The magnetic order is undecided, since the lowest states are too close to rank with confidence. One of them has a net moment of 1.0 μB per formula unit, and the values are for another. Spins are parallel out to 4.09 Å, and opposed in all of the Ce–Ce pairs at 4.22 Å and in none at 5.67 Å. The spins form alternating (100) layers, 3.9 Å apart. The pairs that S bridges at over 140° are Ce–S–Ce at 5.67 Å (180°), all parallel; and Ce–S–Ce at 5.76 Å (153°), all opposed.", "This is the lowest state found from 14 collinear starts. The list's distances and energies, per Ce, are from rougher runs with fewer k-points, on the structure relaxed from parallel spins. With the full k-points, and relaxed only where that promised a gain, this state lies 0.2 meV per Ce below parallel spins. Relaxing this order promised next to no gain, so its structure is the one to which the parallel start relaxed. The list leaves out further states, from +0.1 up."]}}